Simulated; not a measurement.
{"pair": "N–Tl", "atomic_numbers": [7, 81], "series": ["Short-range repulsion between N and another atom", "Short-range repulsion between Tl and another atom"], "about": "The energy of two neutral atoms as they're pushed together, over that of the separate atoms in the same method. It sets how an ion scatters and slows in plasma etching, sputtering and implantation. Each value is that of the lowest electronic state found with the nuclei at rest. A real collision can be too fast to stay in that state, and can eject electrons, and in a solid the neighbours change the last few eV.", "method": "All-electron calculations in PySCF, spin-unrestricted, with scalar relativity (spin-free X2C), Gaussian nuclei, density fitting and no spin–orbit coupling. The basis is Dyall's uncontracted all-electron triple-zeta one, to which we added even-tempered diffuse functions, and d and f functions in its gaps. It has no counterpoise correction. Of the functionals, r²SCAN is the main one, and only ωB97M-V has a term for dispersion.", "search": "At each distance r²SCAN searched the spins and the numbers of filled σ, π, δ and φ orbitals, in the like double-zeta basis, with real orbitals and the symmetry C2v. It moved one electron at a time, tried the neighbouring distances' configurations and orbitals, and tried opposite spins on the two atoms. The other methods ranked up to twelve of its configurations within 2 eV of its lowest, in that basis. Its own lowest few and each of theirs were then run in the triple-zeta basis, where each method gives its lowest. They all start from r²SCAN's orbitals, so they can miss a state that it puts higher or lacks, as where Hartree–Fock would part the two spins further, or slide into another of the same symmetry. No solution's stability was tested, so one may be a saddle point, and too high. For each free atom, up to eight within 2 eV were run in every method. A d-block atom was also run from every high-spin filling of its s and d orbitals, and of their hybrids. Under about 100 eV, Hartree–Fock then made a like search of its own for the pair, and gives the lower of its two results. MP2 and CCSD(T) weren't run on that search's states.", "correlated_methods": "CCSD(T) is unrestricted MP2 in the triple-zeta basis, plus the difference between CCSD(T) and MP2 in the double-zeta one, without its highest empty orbitals. For the pair it's the lowest over the configurations that are lowest in r²SCAN, ωB97M-V or MP2. A run with an amplitude over 0.6 has broken down, and isn't counted, for the pair or for an atom. CCSD(T) also needs the same Hartree–Fock determinant in both bases. So under 100 eV it isn't given where a jump in the difference between their MP2 correlation energies suggests otherwise, as at about 0.2% of points. MP2 and CCSD(T) correlate the outer 18 of the 88 electrons, and are given only at distances where a gap still lies between those and the rest. In MP2 tests of four heavy pairs that freeze shallow shells, that raised the repulsion by up to 4% at 20 to 110 eV, and by up to 16% at a few eV.", "formulas": "ZBL, Kr–C and Molière aren't calculations of this pair. They're the general screened Coulomb formulas that simulators of sputtering and implantation use, with the last two on Firsov's screening length, as in SDTrimSP's manual (Mutzke et al., report IPP 2019-02).", "numerical_checks": "A sample of 89 pairs was searched again, about twice as widely. Atoms with open d shells are the hardest to search, and there is one such atom in 39 of those pairs, and two in 14. Of the sample's 1845 distances, the second search was over 0.05 eV lower at 5 (at worst by 0.08 eV, for Mg–La at 2.2 Å, or 4% of its energy of 2.11 eV), and the first at 4 (at worst by 0.12 eV, for Br–Zr at 2 Å, or 7.1% of its energy of -1.67 eV). At 24 test geometries of 12 pairs, a much finer grid, exact integrals on the same density, and dropping fewer nearly dependent functions each moved r²SCAN's repulsion by at most 0.004 eV, and at most 0.7%.", "lab_check": "This sort of pair hasn't been checked against measurements, which we have only for pairs of noble gases. Pairs of noble gases missed our check against 26 curves of 14 pairs, which were fitted to the scattering of fast beams between 1954 and 1974, and mostly come from one review (Leonas, Sov. Phys. Usp. 15, 266 (1973)). At the middles of those curves, from 0.4 to 78 eV, r²SCAN's closest approach is off by a mean 5.4% (the mark was 5%, the signed mean is +3.7% and the worst 13%), CCSD(T)'s by 5.4% and the ZBL formula's by 9.7%. In its changes between pairs, of a mean 0.61 Å, r²SCAN is off by 21% (the mark was a third), with the right sign in 219 of the 222 over 0.1 Å.", "doubts": ["All the methods lack spin–orbit coupling, which is strong in Tl. In rough tests of six pairs with W, Pt, Pb or Bi (smeared r²SCAN without spin, in the double-zeta basis), it raised the repulsion by 8 to 48% at 2 to 5 eV, and moved it by up to 5% near 35 eV, and by at most 0.6% over 200 eV. So the last few eV are probably too low, and the free atom's spin needn't be the real one's."], "free_atoms_in_r²SCAN": {"N": {"spin": 3, "highest_filled_level_eV": -8.89}, "Tl": {"spin": 1, "highest_filled_level_eV": -2.89}}, "energies_eV": [{"distance_Å": 0.2, "r²SCAN": 8916.8, "LDA": 8907.7, "PBE0": 8914.5, "ωB97M-V": 8916.0, "Hartree–Fock": 8916.8, "MP2": 8914.5, "CCSD(T)": 8914.8, "ZBL": 9936.1, "Kr–C": 9226.4, "Molière": 9014.9}, {"distance_Å": 0.25, "r²SCAN": 5541.7, "LDA": 5532.2, "PBE0": 5540.4, "ωB97M-V": 5542.2, "Hartree–Fock": 5546.0, "MP2": 5544.0, "CCSD(T)": 5544.2, "ZBL": 6108.3, "Kr–C": 5667.4, "Molière": 5691.0}, {"distance_Å": 0.3, "r²SCAN": 3609.1, "LDA": 3601.2, "PBE0": 3608.1, "ωB97M-V": 3609.4, "Hartree–Fock": 3613.3, "MP2": 3611.1, "CCSD(T)": 3611.5, "ZBL": 3975.9, "Kr–C": 3685.8, "Molière": 3838.9}, {"distance_Å": 0.35, "r²SCAN": 2431.6, "LDA": 2425.0, "PBE0": 2430.8, "ωB97M-V": 2431.7, "Hartree–Fock": 2434.7, "MP2": 2432.4, "CCSD(T)": 2432.8, "ZBL": 2700.1, "Kr–C": 2496.7, "Molière": 2709.6}, {"distance_Å": 0.4, "r²SCAN": 1701.3, "LDA": 1695.2, "PBE0": 1700.6, "ωB97M-V": 1701.4, "Hartree–Fock": 1704.4, "MP2": 1702.2, "CCSD(T)": 1702.5, "ZBL": 1895.6, "Kr–C": 1744.8, "Molière": 1974.2}, {"distance_Å": 0.45, "r²SCAN": 1227.3, "LDA": 1221.5, "PBE0": 1226.6, "ωB97M-V": 1227.4, "Hartree–Fock": 1230.6, "MP2": 1228.5, "CCSD(T)": 1228.8, "ZBL": 1366.8, "Kr–C": 1250.3, "Molière": 1471.6}, {"distance_Å": 0.5, "r²SCAN": 902.3, "LDA": 896.8, "PBE0": 901.6, "ωB97M-V": 902.3, "Hartree–Fock": 905.6, "MP2": 903.7, "CCSD(T)": 903.9, "ZBL": 1007.3, "Kr–C": 914.7, "Molière": 1115.6}, {"distance_Å": 0.6, "r²SCAN": 502.1, "LDA": 497.4, "PBE0": 501.4, "ωB97M-V": 501.9, "Hartree–Fock": 504.9, "MP2": 502.9, "CCSD(T)": 503.2, "ZBL": 576.1, "Kr–C": 514.8, "Molière": 664.3}, {"distance_Å": 0.7, "r²SCAN": 288.9, "LDA": 284.9, "PBE0": 288.3, "ωB97M-V": 288.7, "Hartree–Fock": 291.7, "MP2": 289.2, "CCSD(T)": 289.6, "ZBL": 347.1, "Kr–C": 305.3, "Molière": 408.7}, {"distance_Å": 0.8, "r²SCAN": 172.1, "LDA": 168.6, "PBE0": 171.6, "ωB97M-V": 171.8, "Hartree–Fock": 175.3, "MP2": 172.0, "CCSD(T)": 172.7, "ZBL": 217.4, "Kr–C": 188.2, "Molière": 257.1}, {"distance_Å": 0.9, "r²SCAN": 105.0, "LDA": 101.9, "PBE0": 104.7, "ωB97M-V": 104.8, "Hartree–Fock": 108.7, "MP2": 104.8, "CCSD(T)": 105.5, "ZBL": 140.3, "Kr–C": 119.5, "Molière": 164.4}, {"distance_Å": 1.0, "r²SCAN": 64.64, "LDA": 61.88, "PBE0": 64.43, "ωB97M-V": 64.54, "Hartree–Fock": 68.65, "MP2": 64.32, "CCSD(T)": 65.18, "ZBL": 92.77, "Kr–C": 77.53, "Molière": 106.5}, {"distance_Å": 1.1, "r²SCAN": 39.6, "LDA": 37.1, "PBE0": 39.5, "ωB97M-V": 39.62, "Hartree–Fock": 43.86, "MP2": 39.19, "CCSD(T)": 40.11, "ZBL": 62.62, "Kr–C": 51.18, "Molière": 69.65}, {"distance_Å": 1.2, "r²SCAN": 23.86, "LDA": 21.58, "PBE0": 23.85, "ωB97M-V": 23.98, "Hartree–Fock": 28.29, "MP2": 23.37, "CCSD(T)": 24.32, "ZBL": 43.05, "Kr–C": 34.23, "Molière": 45.95}, {"distance_Å": 1.3, "r²SCAN": 13.99, "LDA": 11.89, "PBE0": 14.04, "ωB97M-V": 14.19, "Hartree–Fock": 18.51, "MP2": 13.43, "CCSD(T)": 14.37, "ZBL": 30.08, "Kr–C": 23.13, "Molière": 30.52}, {"distance_Å": 1.4, "r²SCAN": 7.863, "LDA": 5.919, "PBE0": 7.966, "ωB97M-V": 8.115, "Hartree–Fock": 12.37, "MP2": 7.277, "CCSD(T)": 8.151, "ZBL": 21.33, "Kr–C": 15.76, "Molière": 20.4}, {"distance_Å": 1.5, "r²SCAN": 4.156, "LDA": 2.336, "PBE0": 4.282, "ωB97M-V": 4.423, "Hartree–Fock": 8.307, "MP2": 3.624, "CCSD(T)": 4.338, "ZBL": 15.34, "Kr–C": 10.81, "Molière": 13.7}, {"distance_Å": 1.6, "r²SCAN": 2.001, "LDA": 0.286, "PBE0": 2.13, "ωB97M-V": 2.252, "Hartree–Fock": 5.263, "MP2": 1.615, "CCSD(T)": 2.078, "ZBL": 11.17, "Kr–C": 7.454, "Molière": 9.243}, {"distance_Å": 1.8, "r²SCAN": -0.496, "LDA": -1.551, "PBE0": -0.418, "ωB97M-V": -0.292, "Hartree–Fock": 2.035, "MP2": -0.042, "CCSD(T)": -0.114, "ZBL": 6.132, "Kr–C": 3.592, "Molière": 4.255}, {"distance_Å": 2.0, "r²SCAN": -1.367, "LDA": -2.278, "PBE0": -1.312, "ωB97M-V": -1.224, "Hartree–Fock": 0.59, "MP2": -0.943, "CCSD(T)": -1.071, "ZBL": 3.499, "Kr–C": 1.755, "Molière": 1.983}], "closest_approach": {"about": "The turning point of a head-on collision with that energy in the centre-of-mass frame, by interpolating each method's energies.", "values": [{"energy_eV": 1, "distance_Å": {"r²SCAN": 1.66, "LDA": 1.558, "PBE0": 1.668, "ωB97M-V": 1.677, "Hartree–Fock": 1.921, "MP2": 1.655, "CCSD(T)": 1.676, "ZBL": 2.49, "Kr–C": 2.159, "Molière": 2.182}, "formulas'_errors_in_%_of_r²SCAN's_distance": {"ZBL": 50.0, "Kr–C": 30.1, "Molière": 31.4}, "of_the_methods_but_Hartree–Fock": {"spread_in_%_of_r²SCAN's_distance": 7.2, "against_ZBL": "all stop the atoms closer together"}}, {"energy_eV": 3, "distance_Å": {"r²SCAN": 1.548, "LDA": 1.477, "PBE0": 1.555, "ωB97M-V": 1.561, "Hartree–Fock": 1.722, "MP2": 1.525, "CCSD(T)": 1.553, "ZBL": 2.057, "Kr–C": 1.85, "Molière": 1.891}, "formulas'_errors_in_%_of_r²SCAN's_distance": {"ZBL": 32.9, "Kr–C": 19.5, "Molière": 22.2}, "of_the_methods_but_Hartree–Fock": {"spread_in_%_of_r²SCAN's_distance": 5.4, "against_ZBL": "all stop the atoms closer together"}}, {"energy_eV": 10, "distance_Å": {"r²SCAN": 1.359, "LDA": 1.327, "PBE0": 1.361, "ωB97M-V": 1.363, "Hartree–Fock": 1.454, "MP2": 1.349, "CCSD(T)": 1.365, "ZBL": 1.636, "Kr–C": 1.521, "Molière": 1.58}, "formulas'_errors_in_%_of_r²SCAN's_distance": {"ZBL": 20.4, "Kr–C": 11.9, "Molière": 16.2}, "of_the_methods_but_Hartree–Fock": {"spread_in_%_of_r²SCAN's_distance": 2.8, "against_ZBL": "all stop the atoms closer together"}}, {"energy_eV": 30, "distance_Å": {"r²SCAN": 1.155, "LDA": 1.14, "PBE0": 1.155, "ωB97M-V": 1.156, "Hartree–Fock": 1.186, "MP2": 1.152, "CCSD(T)": 1.159, "ZBL": 1.301, "Kr–C": 1.233, "Molière": 1.304}, "formulas'_errors_in_%_of_r²SCAN's_distance": {"ZBL": 12.6, "Kr–C": 6.8, "Molière": 12.9}, "of_the_methods_but_Hartree–Fock": {"spread_in_%_of_r²SCAN's_distance": 1.6, "against_ZBL": "all stop the atoms closer together"}}, {"energy_eV": 100, "distance_Å": {"r²SCAN": 0.91, "LDA": 0.904, "PBE0": 0.909, "ωB97M-V": 0.91, "Hartree–Fock": 0.918, "MP2": 0.91, "CCSD(T)": 0.911, "ZBL": 0.981, "Kr–C": 0.941, "Molière": 1.015}, "formulas'_errors_in_%_of_r²SCAN's_distance": {"ZBL": 7.9, "Kr–C": 3.4, "Molière": 11.5}, "of_the_methods_but_Hartree–Fock": {"spread_in_%_of_r²SCAN's_distance": 0.8, "against_ZBL": "all stop the atoms closer together"}}, {"energy_eV": 300, "distance_Å": {"r²SCAN": 0.693, "LDA": 0.69, "PBE0": 0.693, "ωB97M-V": 0.693, "Hartree–Fock": 0.695, "MP2": 0.693, "CCSD(T)": 0.693, "ZBL": 0.73, "Kr–C": 0.703, "Molière": 0.766}, "formulas'_errors_in_%_of_r²SCAN's_distance": {"ZBL": 5.4, "Kr–C": 1.5, "Molière": 10.6}, "of_the_methods_but_Hartree–Fock": {"spread_in_%_of_r²SCAN's_distance": 0.4, "against_ZBL": "all stop the atoms closer together"}}, {"energy_eV": 1000, "distance_Å": {"r²SCAN": 0.4831, "LDA": 0.4822, "PBE0": 0.483, "ωB97M-V": 0.4831, "Hartree–Fock": 0.4837, "MP2": 0.4833, "CCSD(T)": 0.4834, "ZBL": 0.501, "Kr–C": 0.4854, "Molière": 0.52}, "formulas'_errors_in_%_of_r²SCAN's_distance": {"ZBL": 3.8, "Kr–C": 0.5, "Molière": 7.7}, "of_the_methods_but_Hartree–Fock": {"spread_in_%_of_r²SCAN's_distance": 0.2, "against_ZBL": "all stop the atoms closer together"}}, {"energy_eV": 3000, "distance_Å": {"r²SCAN": 0.3228, "LDA": 0.3225, "PBE0": 0.3228, "ωB97M-V": 0.3229, "Hartree–Fock": 0.323, "MP2": 0.3229, "CCSD(T)": 0.3229, "ZBL": 0.3359, "Kr–C": 0.3259, "Molière": 0.3348}, "formulas'_errors_in_%_of_r²SCAN's_distance": {"ZBL": 4.0, "Kr–C": 0.9, "Molière": 3.7}, "of_the_methods_but_Hartree–Fock": {"spread_in_%_of_r²SCAN's_distance": 0.1, "against_ZBL": "all stop the atoms closer together"}}]}, "momentum_transfer_cross_section": {"about": "The classical scattering integral of 1 − cos θ over the impact area, at that energy in the centre-of-mass frame, by our own quadrature. A calculated curve counts only where it's positive, so the pair's attraction is left out. The nuclear stopping is the energy that the moving atom loses to one at rest, integrated over the impact area, and so is that area times half its loss in a head-on collision. It's for the elements' mean masses, and leaves out electronic stopping.", "values": [{"energy_eV": 100, "area_Å²": {"r²SCAN": 3.06, "LDA": 3.01, "PBE0": 3.05, "ωB97M-V": 3.05, "MP2": 3.05, "CCSD(T)": 3.07, "ZBL": 3.6, "Kr–C": 3.3, "Molière": 3.79}, "formulas'_errors_in_%_of_r²SCAN's_area": {"ZBL": 17.9, "Kr–C": 8.0, "Molière": 24.0}, "nuclear_stopping": {"N on Tl": {"energy_in_the_laboratory_eV": 107, "eV_Å²": {"r²SCAN": 39.2, "ZBL": 46.2}}, "Tl on N": {"energy_in_the_laboratory_eV": 1559, "eV_Å²": {"r²SCAN": 572.0, "ZBL": 675.0}}}}, {"energy_eV": 300, "area_Å²": {"r²SCAN": 1.84, "LDA": 1.82, "PBE0": 1.84, "ωB97M-V": 1.84, "MP2": 1.84, "CCSD(T)": 1.84, "ZBL": 2.06, "Kr–C": 1.91, "Molière": 2.26}, "formulas'_errors_in_%_of_r²SCAN's_area": {"ZBL": 12.3, "Kr–C": 3.9, "Molière": 22.8}, "nuclear_stopping": {"N on Tl": {"energy_in_the_laboratory_eV": 321, "eV_Å²": {"r²SCAN": 70.7, "ZBL": 79.4}}, "Tl on N": {"energy_in_the_laboratory_eV": 4677, "eV_Å²": {"r²SCAN": 1030.0, "ZBL": 1160.0}}}}, {"energy_eV": 1000, "area_Å²": {"r²SCAN": 0.941, "LDA": 0.937, "PBE0": 0.94, "ωB97M-V": 0.941, "MP2": 0.942, "CCSD(T)": 0.942, "ZBL": 1.02, "Kr–C": 0.951, "Molière": 1.12}, "formulas'_errors_in_%_of_r²SCAN's_area": {"ZBL": 8.1, "Kr–C": 1.1, "Molière": 18.7}, "nuclear_stopping": {"N on Tl": {"energy_in_the_laboratory_eV": 1069, "eV_Å²": {"r²SCAN": 121.0, "ZBL": 131.0}}, "Tl on N": {"energy_in_the_laboratory_eV": 15591, "eV_Å²": {"r²SCAN": 1760.0, "ZBL": 1900.0}}}}, {"energy_eV": 3000, "area_Å²": {"r²SCAN": 0.447, "LDA": 0.446, "PBE0": 0.446, "ωB97M-V": 0.447, "MP2": 0.447, "CCSD(T)": 0.447, "ZBL": 0.482, "Kr–C": 0.453, "Molière": 0.501}, "formulas'_errors_in_%_of_r²SCAN's_area": {"ZBL": 7.8, "Kr–C": 1.5, "Molière": 12.3}, "nuclear_stopping": {"N on Tl": {"energy_in_the_laboratory_eV": 3206, "eV_Å²": {"r²SCAN": 172.0, "ZBL": 185.0}}, "Tl on N": {"energy_in_the_laboratory_eV": 46774, "eV_Å²": {"r²SCAN": 2510.0, "ZBL": 2700.0}}}}]}, "electronic_states": {"about": "In r²SCAN. The screening is the energy as a share of the bare nuclei's repulsion. The spin is the excess of electrons with one spin over those with the other, or 2S. Where S² is well over S(S + 1), the determinant mixes several spin states, and its spin needn't be the true ground state's. Other methods' spins are given where their lowest configuration's differs. A dipole is positive if the second atom's end is. The next configuration's energy is over the lowest's, and is given only where one that was run lies within 1 eV. It has to differ in its numbers of σ, π, δ or φ electrons, or of doubly filled orbitals.", "values": [{"distance_Å": 0.2, "screening": 0.218, "electrons": "32 σ, 36 π, 16 δ, 4 φ", "spin": 0, "S²": 0.0, "highest_filled_level_eV": -3.34, "dipole_D": 0.46, "starts_tried": 7}, {"distance_Å": 0.25, "screening": 0.17, "electrons": "32 σ, 36 π, 16 δ, 4 φ", "spin": 0, "S²": 0.0, "highest_filled_level_eV": -3.55, "dipole_D": 1.47, "starts_tried": 8}, {"distance_Å": 0.3, "screening": 0.133, "electrons": "32 σ, 36 π, 16 δ, 4 φ", "spin": 0, "S²": 0.0, "highest_filled_level_eV": -5.32, "dipole_D": 1.09, "starts_tried": 5}, {"distance_Å": 0.35, "screening": 0.104, "electrons": "32 σ, 36 π, 16 δ, 4 φ", "spin": 0, "S²": 0.0, "highest_filled_level_eV": -6.11, "dipole_D": 0.23, "starts_tried": 5}, {"distance_Å": 0.4, "screening": 0.0834, "electrons": "32 σ, 36 π, 16 δ, 4 φ", "spin": 0, "S²": 0.0, "highest_filled_level_eV": -6.32, "dipole_D": -0.86, "starts_tried": 5}, {"distance_Å": 0.45, "screening": 0.0676, "electrons": "32 σ, 36 π, 16 δ, 4 φ", "spin": 0, "S²": 0.0, "highest_filled_level_eV": -6.77, "dipole_D": -2.03, "starts_tried": 5}, {"distance_Å": 0.5, "screening": 0.0553, "electrons": "32 σ, 36 π, 16 δ, 4 φ", "spin": 0, "S²": 0.0, "highest_filled_level_eV": -6.83, "dipole_D": -2.07, "starts_tried": 5}, {"distance_Å": 0.6, "screening": 0.0369, "electrons": "32 σ, 36 π, 16 δ, 4 φ", "spin": 0, "S²": 0.0, "highest_filled_level_eV": -6.36, "dipole_D": -1.56, "starts_tried": 5}, {"distance_Å": 0.7, "screening": 0.0248, "electrons": "32 σ, 36 π, 16 δ, 4 φ", "spin": 0, "S²": 0.0, "highest_filled_level_eV": -6.21, "dipole_D": -1.53, "starts_tried": 5}, {"distance_Å": 0.8, "screening": 0.0169, "electrons": "32 σ, 36 π, 16 δ, 4 φ", "spin": 0, "S²": 0.0, "highest_filled_level_eV": -6.12, "dipole_D": -1.31, "starts_tried": 5}, {"distance_Å": 0.9, "screening": 0.0116, "electrons": "32 σ, 36 π, 16 δ, 4 φ", "spin": 0, "S²": 0.0, "highest_filled_level_eV": -6.11, "dipole_D": -0.75, "starts_tried": 5}, {"distance_Å": 1.0, "screening": 0.00792, "electrons": "32 σ, 36 π, 16 δ, 4 φ", "spin": 0, "S²": 0.0, "highest_filled_level_eV": -6.18, "dipole_D": 0.04, "starts_tried": 5}, {"distance_Å": 1.1, "screening": 0.00534, "electrons": "32 σ, 36 π, 16 δ, 4 φ", "spin": 0, "S²": 0.0, "highest_filled_level_eV": -6.29, "dipole_D": 0.92, "starts_tried": 5}, {"distance_Å": 1.2, "screening": 0.00351, "electrons": "32 σ, 36 π, 16 δ, 4 φ", "spin": 0, "S²": 0.0, "highest_filled_level_eV": -6.36, "dipole_D": 1.72, "starts_tried": 5}, {"distance_Å": 1.3, "screening": 0.00223, "electrons": "32 σ, 36 π, 16 δ, 4 φ", "spin": 0, "S²": 0.0, "highest_filled_level_eV": -6.36, "dipole_D": 2.4, "starts_tried": 7}, {"distance_Å": 1.4, "screening": 0.00135, "electrons": "32 σ, 36 π, 16 δ, 4 φ", "spin": 0, "S²": 0.0, "highest_filled_level_eV": -6.27, "dipole_D": 2.95, "starts_tried": 7}, {"distance_Å": 1.5, "screening": 0.000764, "electrons": "32 σ, 36 π, 16 δ, 4 φ", "spin": 0, "S²": 0.0, "highest_filled_level_eV": -6.13, "dipole_D": 3.4, "spin_in_other_methods": {"Hartree–Fock": 2}, "next_configuration_eV": 0.93, "starts_tried": 7}, {"distance_Å": 1.6, "screening": 0.000392, "electrons": "32 σ, 36 π, 16 δ, 4 φ", "spin": 0, "S²": 0.0, "highest_filled_level_eV": -5.96, "dipole_D": 3.77, "spin_in_other_methods": {"Hartree–Fock": 2}, "next_configuration_eV": 0.27, "starts_tried": 9}, {"distance_Å": 1.8, "screening": -0.000109, "electrons": "33 σ, 35 π, 16 δ, 4 φ", "spin": 2, "S²": 2.02, "highest_filled_level_eV": -5.37, "dipole_D": 2.47, "next_configuration_eV": 0.78, "starts_tried": 11}, {"distance_Å": 2.0, "screening": -0.000335, "electrons": "33 σ, 35 π, 16 δ, 4 φ", "spin": 2, "S²": 2.04, "highest_filled_level_eV": -4.87, "dipole_D": 3.1, "next_configuration_eV": 0.25, "starts_tried": 13}]}, "convergence_with_the_basis": [{"distance_Å": 0.3, "r²SCAN_eV": {"double_zeta": 3627.9, "triple_zeta": 3609.1, "quadruple_zeta": 3607.1}, "triple_over_quadruple_in_%": 0.1}, {"distance_Å": 0.7, "r²SCAN_eV": {"double_zeta": 295.0, "triple_zeta": 288.9, "quadruple_zeta": 288.0}, "triple_over_quadruple_in_%": 0.3}, {"distance_Å": 1.2, "r²SCAN_eV": {"double_zeta": 24.61, "triple_zeta": 23.86, "quadruple_zeta": 23.78}, "triple_over_quadruple_in_%": 0.3}, {"distance_Å": 1.6, "r²SCAN_eV": {"double_zeta": 2.15, "triple_zeta": 2.001, "quadruple_zeta": 1.985}, "triple_over_quadruple_in_%": 0.8}], "against_VASP": {"about": "How close VASP's PAW files can come. These are other runs than those above: r²SCAN without spin and with Fermi smearing of 0.3 eV, for the pair and its atoms, so that both codes treat spin and occupations alike. The values are free energies. VASP had its PBE-made files, a cubic box of 11 Å and the stated cutoff. Its error is against PySCF with all electrons, and includes those of its frozen cores, its overlapping spheres, its cutoff and its box, and that of PySCF's basis. The box's reached 3.5% in tests with Cs, at 3 eV. VASP's error is given as a percentage only where the all-electron repulsion is over 3 eV. A null is a run that didn't converge or finish, as VASP's may not where its spheres overlap far.", "values": [{"distance_Å": 0.8, "all_electrons_eV": 169.3, "VASP_eV": {"N and Tl at 400 eV": 70.47, "N and Tl_d at 400 eV": 164.3, "N_h_GW and Tl_sv_GW at 900 eV": 182.7}, "error_in_%": {"N and Tl at 400 eV": -58.4, "N and Tl_d at 400 eV": -2.9, "N_h_GW and Tl_sv_GW at 900 eV": 7.9}}, {"distance_Å": 0.9, "all_electrons_eV": 102.2, "VASP_eV": {"N and Tl at 400 eV": 49.39, "N and Tl_d at 400 eV": 105.4, "N_h_GW and Tl_sv_GW at 900 eV": 109.8}, "error_in_%": {"N and Tl at 400 eV": -51.7, "N and Tl_d at 400 eV": 3.1, "N_h_GW and Tl_sv_GW at 900 eV": 7.4}}, {"distance_Å": 1.0, "all_electrons_eV": 61.87, "VASP_eV": {"N and Tl at 400 eV": 35.17, "N and Tl_d at 400 eV": 66.05, "N_h_GW and Tl_sv_GW at 900 eV": 65.66}, "error_in_%": {"N and Tl at 400 eV": -43.2, "N and Tl_d at 400 eV": 6.8, "N_h_GW and Tl_sv_GW at 900 eV": 6.1}}, {"distance_Å": 1.1, "all_electrons_eV": 36.83, "VASP_eV": {"N and Tl at 400 eV": 25.37, "N and Tl_d at 400 eV": 39.97, "N_h_GW and Tl_sv_GW at 900 eV": 38.66}, "error_in_%": {"N and Tl at 400 eV": -31.1, "N and Tl_d at 400 eV": 8.5, "N_h_GW and Tl_sv_GW at 900 eV": 5.0}}, {"distance_Å": 1.2, "all_electrons_eV": 21.09, "VASP_eV": {"N and Tl at 400 eV": 18.05, "N and Tl_d at 400 eV": 22.97, "N_h_GW and Tl_sv_GW at 900 eV": 21.89}, "error_in_%": {"N and Tl at 400 eV": -14.4, "N and Tl_d at 400 eV": 8.9, "N_h_GW and Tl_sv_GW at 900 eV": 3.8}}, {"distance_Å": 1.3, "all_electrons_eV": 11.21, "VASP_eV": {"N and Tl at 400 eV": 12.19, "N and Tl_d at 400 eV": 12.18, "N_h_GW and Tl_sv_GW at 900 eV": 11.52}, "error_in_%": {"N and Tl at 400 eV": 8.8, "N and Tl_d at 400 eV": 8.6, "N_h_GW and Tl_sv_GW at 900 eV": 2.8}}, {"distance_Å": 1.4, "all_electrons_eV": 5.076, "VASP_eV": {"N and Tl at 400 eV": 7.507, "N and Tl_d at 400 eV": 5.511, "N_h_GW and Tl_sv_GW at 900 eV": 5.202}, "error_in_%": {"N and Tl at 400 eV": 47.9, "N and Tl_d at 400 eV": 8.6, "N_h_GW and Tl_sv_GW at 900 eV": 2.5}}, {"distance_Å": 1.5, "all_electrons_eV": 1.331, "VASP_eV": {"N and Tl at 400 eV": 3.918, "N and Tl_d at 400 eV": 1.514, "N_h_GW and Tl_sv_GW at 900 eV": 1.393}}, {"distance_Å": 1.6, "all_electrons_eV": -0.91, "VASP_eV": {"N and Tl at 400 eV": 1.302, "N and Tl_d at 400 eV": -0.823, "N_h_GW and Tl_sv_GW at 900 eV": -0.873}}, {"distance_Å": 1.8, "all_electrons_eV": -2.975, "VASP_eV": {"N and Tl at 400 eV": -1.765, "N and Tl_d at 400 eV": -2.934, "N_h_GW and Tl_sv_GW at 900 eV": -2.957}}, {"distance_Å": 2.0, "all_electrons_eV": -3.565, "VASP_eV": {"N and Tl at 400 eV": -3.047, "N and Tl_d at 400 eV": -3.545, "N_h_GW and Tl_sv_GW at 900 eV": -3.559}}]}, "run_times": ["a free atom's levels in PySCF, in r²SCAN and then Hartree–Fock, to choose its frozen core, 2 runs (1 atoms): 2 to 9 s each on 16 vCPUs (AMD EPYC).", "all-electron runs of a free atom in PySCF: a search of its configurations in r²SCAN, and then LDA, PBE0, ωB97M-V, Hartree–Fock, MP2 and CCSD(T), 2 runs (1 atoms): 7 to 54 s each on 16 vCPUs (AMD EPYC).", "all-electron runs of the pair at each distance in PySCF: a search of its configurations in r²SCAN, and then LDA, PBE0, ωB97M-V, Hartree–Fock, MP2 and CCSD(T) (2 atoms): 1,837 s on 32 vCPUs (AMD EPYC).", "a search of the pair's configurations, in all-electron Hartree–Fock in PySCF (2 atoms): 892 s on 16 vCPUs (AMD EPYC).", "all-electron r²SCAN single points without spin in PySCF, of the pair and its atoms (2 atoms): 124 s on 16 vCPUs (AMD EPYC)."]}